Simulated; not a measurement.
{"material": "amorphous SiO₂/largely crystalline HfO₂ with an oxide layer of 50% Gd and 50% La", "family": "dipole layers between amorphous silica and largely crystalline hafnia", "design": {"dopant": "La", "codopant": "Gd", "share": 50}, "added_cations_1e14_per_cm2": {"Gd": 3.63, "La": 3.63}, "method": "Learned potentials made this structure. NEP89 quenched the two films, and PET-MAD relaxed them, and then, with every mass set to 25 u, melted the middle of the stack at 5000 K, held it at 3200 K for 4.5 ps, cooled it to 1400 K in 9 ps and then to 100 K, and relaxed it. r²SCAN in VASP at 420 eV (PAW, Γ point, dipole correction) then relaxed it for up to 12 steps, towards 0.12 eV/Å. Atoms tagged 0 stayed where the potentials put them, and those tagged 2 moved as one body. A threshold shift is the vacuum step of a blank, which is the same stack with a layer of HfO₂, less this stack's. The learned potential is poor for open 4f shells, so it melted Y in place of Gd, and only the DFT relaxation tells the two apart. There Gd is trivalent, with its 4f electrons held in the core, so their levels are left out of the gap. Our DFT code has no PAW file of Eu, Gd or Yb with 4f in the core, so VASP calculated these cells. The undoped ones are our DFT code's.", "check_against_measurements": "This method missed its check: for six elements, differences between mean shifts were 0.32 V off, where 0.25 was allowed and predicting no change gives 0.44. That supports a large change's direction, and not its size. The other quantities are unchecked. Measured with Gd alone, in other stacks: about −0.35 V from a cap of unknown dose, though +0.11 V without the gate's silicon overlayer (Caraveo-Frescas et al., Applied Physics Letters, 2012).", "limits": "There is no silicon channel, gate metal or fixed charge, and the layer was put at the interface by hand. The potentials have no explicit long-range electrostatics. PET-MAD's energies favour large dipoles more than r²SCAN's do, so it probably exaggerates differences between layers. The slab's free faces can set its gap. The melt's height is fixed by an assumed volume for each oxide, which the added thickness mostly repeats.", "note": "This is one small glass. Its step scatters from glass to glass by 0.6 to 1.2 V, depending on the layer, so only the mean of many is a prediction. A state's shares are of its weight inside VASP's PAW spheres, and another division would give other shares.", "zero_of_the_shifts": "The blank only adds HfO₂ to HfO₂, which should shift nothing, yet its vacuum step lies 0.26 ± 0.05 V from that of the stack with no layer, for an unknown cause. So the zero of these shifts is unsure by about that much, and those from the blank were mostly more negative than the measured ones.", "threshold_shift_of_all_cells_V": {"mean": -0.617, "standard_error": 0.077, "cells": 128, "mean_from_the_stack_with_no_layer": -0.352}, "r2SCAN": {"vacuum_step_hafnia_less_silica_eV": -0.788, "slab_gap_eV": 4.15, "highest_filled_state_shares": {"O": 0.89, "Si": 0.0, "Hf": 0.04, "La": 0.0, "Gd": 0.07}, "lowest_empty_state_shares": {"O": 0.19, "Si": 0.0, "Hf": 0.51, "La": 0.23, "Gd": 0.07}, "threshold_shift_V": -0.838, "largest_force_left_eV_per_angstrom": 1.293, "dopants": {"Gd": {"effective_coordination_number": 5.45, "oxygen_bond_angstrom": 2.297, "share_of_its_oxygens_on_Si": 0.32, "share_of_its_oxygens_on_Hf": 0.74}, "La": {"effective_coordination_number": 5.41, "oxygen_bond_angstrom": 2.409, "share_of_its_oxygens_on_Si": 0.25, "share_of_its_oxygens_on_Hf": 0.79}}, "Si_O_Si_bridges": 43, "oxygens_on_one_Si": 10, "O_O_bonds": 0}, "structure_from_the_learned_potentials": {"cell_angstrom": [10.5, 10.5, 30.0], "elements": "O Si O O O O O O O O O O O Si Si Si O O Si Si O O O O Si Si O Si Si O Si O Si O O O O Si O Si Si O O O Si O O O O O Si O O O O O O O Si O Si O Si O O Si Si Si Si O O O O Hf O O O Hf O O O Hf O O Hf O O Hf Hf O O Hf O O O O Hf O O O O Hf Hf O Hf O Hf Hf O Hf O O O Hf O O Hf O O Hf O O O Hf Hf O Hf O O O O Hf Hf O O Hf O O O O O Hf O O La Gd La O O O O O O O O O La O Gd Gd O Gd La O", "tags": "10011000111011110011001000001110011011000111110101101001111000011100110012112122211122112221111112212122222121121222112122112111221221122111222111111111111111111111", "positions_angstrom": [[8.67, 8.859, 15.132], [8.002, 7.991, 6.362], [7.133, 3.147, 7.733], [7.823, 6.659, 9.855], [2.568, 5.807, 11.3], [8.863, 3.274, 5.825], [6.727, 7.056, 5.975], [1.797, 2.548, 8.812], [2.541, 5.754, 13.952], [4.887, 10.325, 13.642], [3.245, 8.014, 10.082], [3.029, 1.208, 6.898], [0.181, 5.946, 16.342], [8.21, 7.975, 13.838], [0.844, 2.605, 12.298], [3.965, 10.333, 15.04], [7.755, 9.486, 5.7], [6.931, 1.698, 5.476], [6.691, 3.047, 11.29], [5.398, 9.086, 12.658], [6.109, 5.636, 8.108], [7.339, 0.576, 7.836], [0.187, 2.907, 10.835], [2.779, 5.827, 8.714], [5.842, 5.8, 6.521], [6.678, 1.872, 8.603], [9.803, 2.257, 8.281], [6.895, 0.259, 6.278], [4.062, 9.391, 10.03], [5.345, 3.077, 12.146], [1.767, 5.28, 12.587], [10.271, 7.116, 8.493], [10.006, 3.238, 6.962], [6.878, 8.603, 13.15], [7.935, 2.79, 12.298], [5.298, 10.439, 6.28], [8.284, 6.476, 14.422], [8.744, 1.582, 13.009], [10.113, 4.796, 7.408], [2.876, 5.554, 7.114], [8.895, 7.682, 9.152], [6.928, 1.872, 10.176], [10.119, 2.501, 13.377], [9.437, 8.251, 12.811], [9.747, 9.329, 11.652], [1.591, 1.182, 12.321], [8.03, 8.326, 7.947], [6.889, 4.396, 10.426], [1.516, 6.285, 6.529], [3.114, 0.017, 10.68], [1.599, 0.1, 11.121], [4.183, 9.732, 8.446], [9.222, 0.33, 12.041], [0.881, 2.665, 6.313], [4.234, 6.1, 6.39], [9.216, 8.825, 10.238], [1.32, 3.124, 18.04], [5.364, 9.397, 11.041], [3.438, 6.419, 10.082], [3.01, 3.944, 6.92], [10.464, 6.344, 7.069], [6.355, 4.455, 5.706], [4.367, 0.51, 7.483], [2.042, 3.635, 12.675], [0.62, 0.533, 9.891], [6.479, 5.748, 9.672], [2.219, 2.569, 7.232], [7.271, 3.165, 6.12], [0.404, 2.077, 9.452], [5.04, 6.199, 10.314], [9.401, 7.14, 6.063], [5.075, 1.674, 8.386], [7.246, 1.854, 20.804], [9.031, 10.076, 24.096], [3.799, 7.019, 20.905], [0.218, 5.472, 12.773], [5.531, 8.612, 22.703], [9.106, 1.14, 20.226], [2.031, 0.835, 22.516], [2.032, 3.36, 22.704], [7.282, 0.869, 24.472], [3.706, 7.141, 14.643], [2.731, 9.229, 14.909], [3.51, 7.054, 16.662], [7.28, 7.494, 22.992], [3.78, 6.12, 24.464], [1.986, 8.182, 19.089], [5.491, 1.064, 20.132], [2.032, 10.077, 24.097], [3.782, 8.928, 24.524], [9.029, 0.83, 22.513], [7.108, 8.372, 19.351], [4.082, 2.301, 20.854], [2.834, 5.407, 18.772], [0.426, 5.087, 20.033], [5.45, 7.034, 18.573], [0.01, 8.797, 19.149], [3.782, 0.87, 24.467], [2.031, 8.61, 22.705], [4.906, 9.78, 16.26], [5.532, 6.086, 22.511], [5.072, 5.631, 17.046], [3.781, 2.245, 22.997], [9.031, 3.355, 22.708], [5.531, 4.829, 24.093], [7.278, 3.68, 24.522], [3.78, 7.496, 22.994], [10.367, 2.365, 16.826], [7.28, 8.928, 24.519], [1.769, 4.842, 17.069], [8.974, 7.183, 18.909], [0.282, 3.677, 24.522], [3.565, 1.373, 15.418], [5.532, 10.078, 24.096], [9.033, 8.607, 22.704], [0.278, 6.118, 24.472], [9.158, 5.811, 20.392], [0.024, 2.304, 20.948], [9.035, 6.079, 22.512], [1.971, 6.466, 20.268], [2.026, 6.084, 22.514], [3.782, 3.679, 24.522], [5.324, 3.962, 18.296], [7.407, 3.509, 17.836], [0.281, 7.49, 22.998], [5.12, 5.793, 14.986], [4.498, 2.271, 17.212], [0.188, 7.517, 20.856], [0.282, 8.926, 24.524], [7.281, 6.121, 24.464], [8.77, 3.44, 16.245], [2.031, 4.828, 24.096], [7.28, 2.242, 22.998], [8.572, 9.688, 19.86], [0.915, 3.598, 15.593], [0.282, 2.242, 22.996], [5.531, 3.362, 22.702], [8.94, 2.05, 18.382], [7.999, 1.019, 14.267], [5.522, 9.588, 19.739], [5.534, 0.836, 22.515], [9.031, 4.827, 24.096], [0.279, 0.867, 24.468], [7.85, 4.509, 19.557], [5.409, 5.365, 20.369], [0.419, 9.328, 15.277], [4.399, 3.447, 14.107], [3.594, 4.084, 16.432], [7.091, 5.41, 17.003], [5.959, 2.566, 15.92], [0.396, 0.224, 19.389], [10.444, 8.623, 17.183], [4.395, 7.882, 12.959], [7.256, 7.021, 20.864], [6.267, 1.634, 18.275], [3.789, 0.869, 18.567], [1.984, 1.926, 19.949], [0.887, 9.282, 11.716], [8.688, 7.097, 16.709], [9.775, 4.734, 14.603], [10.43, 0.68, 15.918], [3.966, 8.747, 18.217], [7.278, 0.215, 16.204], [7.31, 8.715, 17.416]]}, "structure_after_r2SCAN": {"cell_angstrom": [10.5, 10.5, 30.0], "elements": "O Si O O O O O O O O O O O Si Si Si O O Si Si O O O O Si Si O Si Si O Si O Si O O O O Si O Si Si O O O Si O O O O O Si O O O O O O O Si O Si O Si O O Si Si Si Si O O O O Hf O O O Hf O O O Hf O O Hf O O Hf Hf O O Hf O O O O Hf O O O O Hf Hf O Hf O Hf Hf O Hf O O O Hf O O Hf O O Hf O O O Hf Hf O Hf O O O O Hf Hf O O Hf O O O O O Hf O O La Gd La O O O O O O O O O La O Gd Gd O Gd La O", "tags": "10011000111011110011001000001110011011000111110101101001111000011100110012112122211122112221111112212122222121121222112122112111221221122111222111111111111111111111", "positions_angstrom": [[8.36, 8.799, 15.114], [8.002, 7.991, 6.362], [7.133, 3.147, 7.733], [7.798, 6.672, 9.847], [2.46, 5.824, 11.294], [8.863, 3.274, 5.825], [6.727, 7.056, 5.975], [1.797, 2.548, 8.812], [1.724, 6.362, 13.806], [4.724, 10.307, 13.558], [3.141, 8.019, 10.06], [3.029, 1.208, 6.898], [-0.182, 5.841, 16.384], [8.054, 7.975, 13.74], [0.787, 2.725, 12.332], [3.794, 10.359, 14.944], [7.755, 9.486, 5.7], [6.931, 1.698, 5.476], [6.638, 3.052, 11.278], [5.27, 9.06, 12.61], [6.109, 5.636, 8.108], [7.339, 0.576, 7.836], [0.192, 2.964, 10.828], [2.779, 5.827, 8.714], [5.842, 5.8, 6.521], [6.678, 1.872, 8.603], [9.803, 2.257, 8.281], [6.895, 0.259, 6.278], [3.981, 9.382, 10.012], [5.256, 3.014, 12.066], [1.428, 5.43, 12.486], [10.271, 7.116, 8.493], [10.006, 3.238, 6.962], [6.78, 8.619, 12.997], [7.882, 2.844, 12.296], [5.298, 10.439, 6.28], [8.084, 6.444, 14.228], [8.64, 1.58, 12.982], [10.113, 4.796, 7.408], [2.876, 5.554, 7.114], [8.895, 7.682, 9.152], [6.942, 1.883, 10.167], [10.054, 2.43, 13.373], [9.409, 8.353, 12.894], [9.726, 9.378, 11.676], [1.657, 1.356, 12.288], [8.03, 8.326, 7.947], [6.814, 4.413, 10.428], [1.516, 6.285, 6.529], [3.07, 0.03, 10.667], [1.582, 0.19, 11.166], [4.183, 9.732, 8.446], [9.127, 0.364, 11.973], [0.881, 2.665, 6.313], [4.234, 6.1, 6.39], [9.252, 8.784, 10.27], [0.904, 2.844, 18.128], [5.284, 9.359, 10.996], [3.374, 6.427, 10.102], [3.01, 3.944, 6.92], [10.464, 6.344, 7.069], [6.355, 4.455, 5.706], [4.367, 0.51, 7.483], [1.9, 3.832, 12.834], [0.591, 0.572, 9.927], [6.437, 5.776, 9.683], [2.219, 2.569, 7.232], [7.271, 3.165, 6.12], [0.397, 2.109, 9.466], [4.986, 6.232, 10.311], [9.401, 7.14, 6.063], [5.075, 1.674, 8.386], [6.984, 1.848, 20.659], [8.773, 10.03, 23.915], [3.558, 7.049, 20.746], [-0.142, 5.22, 12.404], [5.273, 8.567, 22.522], [8.799, 1.078, 20.056], [1.773, 0.79, 22.335], [1.774, 3.315, 22.523], [7.024, 0.824, 24.291], [3.346, 7.186, 14.511], [2.567, 9.263, 14.81], [3.403, 7.261, 16.504], [7.022, 7.448, 22.812], [3.521, 6.074, 24.283], [1.7, 8.291, 19.008], [5.246, 1.041, 20.032], [1.773, 10.032, 23.916], [3.524, 8.882, 24.343], [8.771, 0.784, 22.332], [6.789, 8.32, 19.28], [3.798, 2.239, 20.692], [2.792, 5.579, 18.564], [0.21, 5.334, 19.111], [5.233, 7.004, 18.491], [-0.354, 8.702, 18.996], [3.523, 0.824, 24.286], [1.773, 8.565, 22.524], [4.737, 9.954, 16.204], [5.274, 6.041, 22.33], [4.538, 5.574, 16.984], [3.523, 2.199, 22.816], [8.773, 3.31, 22.527], [5.273, 4.784, 23.912], [7.02, 3.634, 24.342], [3.522, 7.451, 22.813], [10.017, 2.242, 16.752], [7.022, 8.882, 24.338], [1.218, 4.693, 17.389], [8.616, 7.177, 18.788], [0.024, 3.631, 24.342], [3.336, 1.397, 15.258], [5.274, 10.033, 23.915], [8.775, 8.561, 22.524], [0.02, 6.072, 24.292], [8.934, 5.771, 20.139], [-0.265, 2.263, 20.748], [8.776, 6.034, 22.331], [1.782, 6.572, 20.052], [1.767, 6.039, 22.333], [3.524, 3.634, 24.341], [4.994, 3.9, 18.232], [7.026, 3.476, 17.59], [0.022, 7.445, 22.817], [4.462, 5.568, 14.856], [4.158, 2.225, 17.129], [-0.079, 7.39, 20.701], [0.024, 8.881, 24.343], [7.022, 6.075, 24.283], [8.461, 3.377, 16.107], [1.773, 4.783, 23.915], [7.022, 2.197, 22.817], [8.266, 9.618, 19.795], [0.612, 3.541, 15.698], [0.023, 2.196, 22.816], [5.273, 3.316, 22.521], [8.502, 1.873, 18.17], [7.798, 0.999, 14.171], [5.282, 9.587, 19.699], [5.276, 0.79, 22.334], [8.773, 4.782, 23.915], [0.021, 0.822, 24.287], [7.658, 4.504, 19.29], [5.176, 5.297, 20.198], [0.161, 9.226, 15.13], [4.257, 3.358, 14.028], [3.104, 3.991, 16.529], [6.584, 5.345, 16.78], [5.668, 2.63, 15.888], [-0.005, 0.125, 19.198], [10.149, 8.515, 17.063], [4.303, 7.83, 12.943], [7.039, 6.905, 20.71], [5.918, 1.611, 18.175], [3.478, 0.75, 18.419], [1.711, 1.489, 19.878], [0.859, 9.399, 11.811], [8.27, 6.979, 16.588], [9.596, 4.685, 14.524], [10.121, 0.572, 15.825], [3.744, 8.823, 18.114], [7.121, 0.209, 16.183], [7.019, 8.739, 17.365]]}, "run_times": ["melt and quench of 2 cells with the learned potential PET-MAD, 64 runs (164 atoms): 2,233 to 5,214 s each on 4 vCPUs (AMD EPYC, Intel Xeon).", "r²SCAN relaxation in VASP, 128 runs (164 atoms): 1,324 to 6,794 s each on 16 vCPUs (AMD EPYC, Intel Xeon).", "HSE06 single point in VASP, 4 runs (164 atoms): 1,535 to 2,508 s each on 16 vCPUs (AMD EPYC)."]}